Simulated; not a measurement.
{"formula": "SrBi2O6", "space_group": "P-31m", "property": "the gap in a hybrid made for molecules, with unscreened exchange at long range", "method": {"name": "a long-range corrected hybrid, starting from the crystal as relaxed in r²SCAN", "program": "dft", "settings": {"hybrid": "LC-wPBE"}, "run_in": "LC-ωPBE", "as_run": ["The DFT code calculated the crystal as relaxed in r²SCAN, with no atom moved, in LC-ωPBE, which has no exact exchange at short range and 100% at long range, on PBE."], "in_general": "CAM-B3LYP (Yanai et al., 2004) and LC-ωPBE (Vydrov and Scuseria, 2006) lack a crystal's screening. Spin–orbit coupling and zero-point motion are left out. Allowing for those, in our tests CAM-B3LYP's gaps were 1 to 3 eV too wide in semiconductors and main-group oxides, and LC-ωPBE's 4 to 5, reaching 5 and 7 with partly filled d shells. CAM-B3LYP was within about 1 eV in alkali halides and alkaline-earth fluorides. The DFT code gives the levels and the moments. Our own scripts find the band edges, taking levels between the k-mesh's points from a like hybrid of shorter range."}, "notes": ["The DFT code calculated the crystal as relaxed in r²SCAN, with no atom moved, in LC-ωPBE, which has no exact exchange at short range and 100% at long range, on PBE."], "structure": {"cell": {"a": 5.571, "c": 5.369}, "sites": [["Sr", "1a", 0, 0, 0], ["Bi", "2d", "1/3", "2/3", 0.5], ["O", "6k", 0.3706, 0, 0.2831]], "relaxed_in": "r²SCAN", "starting_structure": "a measured one from the Crystallography Open Database"}, "values": {"band_gap_by_LC-ωPBE_in_eV": 7.93}, "notes_on_the_results": {"notes": ["Band gap (LC-ωPBE): 7.93 eV, indirect, from a point near k = (0.25, 0.25, 0) to Γ. The least direct gap is 8.08 eV, at Γ. r²SCAN's own gap is 1.77 eV, from a point near k = (0.33, 0.33, 0.24) to Γ, and its least direct gap is 2.02 eV. Here k is in the reciprocal axes of the conventional cell."]}, "run_times": {"this_calculation": ["LC-ωPBE single point (9 atoms, 80 k-points): 18 s on 16 vCPUs (AMD EPYC).", "The DFT code, double-range-separated hybrid single point with band energies, 2 runs (9 atoms, 80 k-points): 23 s (bands at 1 k-point) and 29 s (bands at 3 k-points) on 16 vCPUs (AMD EPYC).", "Together these used 19 vCPU-minutes."]}}